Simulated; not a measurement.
{"formula": "SrPd5Te2", "space_group": "Immm", "property": "plasma frequency and Fermi velocity", "method": {"name": "r²SCAN", "program": "The DFT code and BoltzTraP2 26.3.1", "known_error": "In our tests on 28 metals, its plasma frequencies missed the measured ones by 13% in the median and were mostly too high, most of all in the magnets Fe and FeSn, at 1.7 and 2.6 times the measured."}, "notes": ["BoltzTraP2 interpolated the bands from 1408 irreducible k-points. The sums over the Fermi surface are at 300 K, without spin–orbit coupling. The plasma frequency is Drude's, unscreened. All electrons are taken to have one mean free path λ, which isn't calculated. Correlations that make electrons heavier are left out."], "values": {"plasma_frequency_eV": 3.25, "rms_fermi_velocity_1e5_m_per_s": 3.94, "resistivity_times_mean_free_path_1e-16_ohm_m2": 19.8, "lowest_plasma_frequency_eV": 2.84, "highest_plasma_frequency_eV": 3.83, "resistivity_times_mean_free_path_along_best_axis_1e-16_ohm_m2": 14.4, "resistivity_times_mean_free_path_along_worst_axis_1e-16_ohm_m2": 25.2}, "structure": {"cell": {"a": 4.348, "b": 7.342, "c": 10.325}, "sites": [["Sr", "2a", 0, 0, 0], ["Pd", "2d", 0.5, 0, 0.5], ["Pd", "8l", 0, 0.1861, 0.3637], ["Te", "4j", 0.5, 0, 0.2515]], "relaxed_in": "r²SCAN", "starting_structure": "a calculated one from the Alexandria database"}, "ground_state": {"method": "r²SCAN", "program": "dft", "energy_above_hull_meV_per_atom": 123, "magnetic_order": "none"}, "notes_on_the_results": {"notes": ["The plasma frequency is 3.83 eV along a, 2.99 along c and 2.84 along b, with a root mean square of 3.25. On their own k-mesh, these sums have 0.54 states per eV and atom at the Fermi level.", "The resistivity times λ is 14.4 × 10⁻¹⁶ Ω m² along a, 23.8 along c and 25.2 along b, with a harmonic mean of 19.8."]}, "run_times": {"this_property": ["r²SCAN single point with band energies (8 atoms, 288 k-points, bands at 98 k-points): 18 s on 4 vCPUs (AMD EPYC).", "r²SCAN single point with band energies, 7 runs (8 atoms, 288 k-points): from 14 s (bands at 200 k-points) to 30 s (bands at 704 k-points) on 16 vCPUs (AMD EPYC), summing to 2.2 min.", "BoltzTraP2, band interpolation and Boltzmann transport, 4 runs (8 atoms, 5 bands): from 4 s (98 irreducible k-points) to 13 s (1,408 irreducible k-points) on 4 vCPUs (AMD EPYC), summing to 26 s.", "Together these used 39 vCPU-minutes."]}}